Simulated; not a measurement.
{"defect": "interstitial O", "place": "4.0 Å into the amorphous HfO₂ from interface 3, the second interface of SiO₂ with HfO₂", "stack": "HfO₂/SiO₂ on Si(110)", "series": ["interstitial O in a stack of HfO₂/SiO₂ on Si(110), by its depth at interface 3, the second interface of SiO₂ with HfO₂"], "model": "The clean cell has 290 atoms and is 10.9 × 11.5 Å in the plane. It repeats 15 Å of Si, 5 Å of amorphous SiO₂, 10 Å of amorphous HfO₂ and 5 Å of amorphous SiO₂, with no vacuum. The cell is a periodic stack of 15 Å of Si(110), at its own r²SCAN lattice in the plane, and 10 Å of amorphous HfO₂, of about 8.9 g/cm³, with 5 Å of amorphous SiO₂ between them on each side. The channel's two faces have 20 Si–O and 4 Si–H bonds. The film has just enough oxygen to close every shell. The learned potentials NEP89 and PET-MAD melted the film and cooled it over about 160 ps, with restraints that kept the faces' chosen bonds, the layers and a small dipole, and kept it from crystallising. It was chosen from several such quenches for a clean gap and a weak field in the channel, in r²SCAN. r²SCAN made and undid 24 defects in it, to let it settle, and relaxed its atoms and its period. A real interface has many local structures, and this is only one model.", "method": "Plane-wave PAW DFT in our DFT code, with waves that fade out about a cutoff of 510 eV and end at 561, the one k-point (¼, ¼, ¼) and 0.01 eV of Gaussian smearing. The meta-GGA r²SCAN and the screened hybrid HSE06 each relaxed all the atoms, at a fixed lattice. The learned potential PET-MAD, which knows no charge, relaxed 74 starts near this site and proposed 32 forms. Rough neutral single points, and then the relaxed states' orbitals, suggested which charges could be stable with the Fermi level between about -1.6 and 2.7 eV on HSE06's scale below. No charge past ±4 was tried, nor past ±2 in a cell that differs from the clean one only by an O atom or an added H. r²SCAN relaxed the likeliest forms, and some that were built by rule, with the charge 0, −1 or −2. In each charge that it held, it also relaxed any new form among the lowest two that another learned potential found from those forms and 32 or more distortions. That search had two rounds, whose starts and forms are counted together, repeats included. The second had more and other distortions, and handed up to twice as many forms to r²SCAN. HSE06 relaxed the lowest of them and further starts, with the charge 0, −1 or −2. Each charge's lowest state was then solved again, in every functional, with a free spin and a search for lower electronic states. A charge counts only if it stays at the defect. Its periodic images are removed by this study's own solution of Komsa and Pasquarello's model, with a Gaussian charge and a fitted dipole between layers of calculated permittivity, lined up at the far atoms. As a check, HSE06 relaxed each state again in a cell of twice the area, without that search. A layer's band edges are calculated apart, in the same functional on a k-mesh, and lined up by the potential at its inner atoms. They are the bulk material's, and lack a thin layer's confinement, though a monolayer's are those of the lone sheet. A crystal's have r²SCAN's shift from spin–orbit coupling, which nothing else has, and a glass's lie in the tails of its bands. No energy has vibrations or temperature.", "known_errors": "Against 10 measured levels of dangling bonds at Si and SiC under SiO₂, HSE06 was 0.58 eV off on average (28% of the gap). That failed our check, as it did no better between like cases than predicting no change. On Si its +1/0 levels were on average 0.31 eV too low (28%), and its 0/−1 levels 0.13 eV too high (12%). On SiC those of a C adatom over a second-layer C, which may not be the measured centre, were 2.01 eV too high (62%). Against 46 measured levels of main-group defects in bulk crystals, placed in the middle of such stacks' channels, HSE06 gave a value for 43, and was 0.13 eV off on average (7% of the gap). That missed our marks, but beat predicting no change between like cases. Against 24 measured levels of transition metals placed likewise, HSE06 was 0.18 eV off on average (13% of the gap). That passed our check. Against 9 measured levels in insulators, which are less surely assigned, HSE06 gave a value for 7, and was 0.54 eV off on average (8% of the insulator's calculated gap), mostly too low. That missed our marks, but beat predicting no change between like cases. Against 36 measured valence offsets at insulators, HSE06 was 0.73 eV off on average (36% of their size), mostly too low. That missed our marks, but beat predicting no change between like cases. HSE06's isotropic hyperfine couplings were a median of 22% from 9 measured ones. That missed our marks, but beat predicting no change between like cases. This stack's HSE06 barrier for holes from Si into amorphous SiO₂, as a mean over its interfaces, is 0.91 eV (20%) under the median of 4 laboratories' measurements. This stack's HSE06 barrier for holes from amorphous HfO₂ into amorphous SiO₂, as a mean over its interfaces, is 0.26 eV (25%) under the median of 2 laboratories' measurements. This stack's HSE06 barrier for electrons from the valence edge of Si into amorphous SiO₂, as a mean over its interfaces, is 0.33 eV (8%) under the median of 2 laboratories' measurements. A 4×4 k-mesh moved r²SCAN's formation energies of seven defects by up to 0.03 eV (about 1%) in a stack on Si that is 12 Å wide, and a Si vacancy's by 0.18 eV (about 5%) in one of 11 Å. The search for forms had one round unless the method says two, and it can miss a lower one, above all in a glass. After one round, a harder search put some charge over 0.1 eV lower in r²SCAN in 18 of 70 random defects, by 0.55 eV on average (19% of those formation energies) and up to 1.3. After two, a third round did so in 8 of 50 others, by 0.47 eV on average (23% of those formation energies) and up to 1.0. A state with fewer than two unpaired electrons had our DFT code's light search for lower electronic states, and its standard one lowered none of 180 such states. In 139 defects, VASP's r²SCAN levels on the same structures differed by 0.02 eV on average (0.8% of the first layer's HSE06 gap).", "notes": ["In HSE06's charge −2 the added atom has displaced one of the stack's own, which leaves O221 as the interstitial. ", "The defect may have further levels in its own layer's wider gap, since a charge whose orbital lies in the bands of Si can't be kept on it here.", "In charge −2 it lies 4.8 Å into the amorphous HfO₂ from interface 2, the first interface of SiO₂ with HfO₂.", "At a level outside the gap of Si, one of the two charges would in time give its carrier to those bands. It stays at the defect here, since this thin cell's gap is wider or its own atoms hold it."], "conventions": "Edges, levels and orbitals count from each functional's own valence edge of Si, where that layer comes nearest to the defect. A formation energy has the Fermi level there, and exchanges atoms with O₂ molecules. Atoms keep their numbers in the clean stack. The near atoms' places count from the defect's centre, with z across the layers. Each is at its periodic image nearest that, so a bond may cross the cell's edge. An IAO charge is an atom's charge in our DFT code's intrinsic atomic orbitals. A distortion includes any shift of whole layers against each other, which so small a cell can exaggerate.", "band_edges_eV": {"HSE06": {"Si": {"valence": 0.0, "conduction": 1.13}, "amorphous HfO₂": {"valence": -2.7, "conduction": 2.85}, "amorphous SiO₂": {"valence": -3.24, "conduction": 4.23}}, "HISS": {"Si": {"valence": 0.0, "conduction": 1.41}, "amorphous HfO₂": {"valence": -3.09, "conduction": 3.27}, "amorphous SiO₂": {"valence": -3.72, "conduction": 4.82}}, "TASK": {"Si": {"valence": 0.0, "conduction": 1.0}, "amorphous HfO₂": {"valence": -2.45, "conduction": 2.86}, "amorphous SiO₂": {"valence": -2.99, "conduction": 5.51}}, "r²SCAN": {"Si": {"valence": 0.0, "conduction": 0.76}, "amorphous HfO₂": {"valence": -2.21, "conduction": 2.23}, "amorphous SiO₂": {"valence": -2.68, "conduction": 3.68}}, "G₀W₀ from HSE06, in the bulk crystal, on HSE06's scale, with no like correction to the defect's levels": {"known_error": "G₀W₀'s edges aren't shown to be better than the hybrids'. It has no vertex terms or vibrations, its gap of Si is 1.41 eV, or 26% over the 1.12 measured at room temperature, and a start from r²SCAN made seven crystals' gaps 6 to 15% narrower.", "Si": {"valence": -0.55, "conduction": 0.86}}}, "lowest held charges as the Fermi level rises through the gap of Si": {"HSE06": ["−2"], "HISS": ["−2"], "TASK": ["−2"], "r²SCAN": ["−2"]}, "charge_transition_levels": [{"charges": "0/−2", "eV": {"HSE06": -1.42, "HISS": -1.34, "TASK": -1.93, "r²SCAN": -1.75}, "against Si": {"under the valence edge": ["HSE06", "HISS", "TASK", "r²SCAN"]}, "in_HSE06": {"both_charges_can_be_the_lowest": true, "note": "The two charges differ in their bonds, so the distortion and any relaxation energy include that rebonding, which may have a barrier.", "from the edges of Si, eV": {"over_valence": -1.42, "under_conduction": 2.54}, "from the edges of amorphous HfO₂, eV": {"over_valence": 1.29, "under_conduction": 4.27}, "from the edges of amorphous SiO₂, eV": {"over_valence": 1.83, "under_conduction": 5.65}, "eV in a cell of twice the area": -1.36}}], "charge_states": [{"charge": "0", "formation_energy_eV": {"HSE06": 0.59, "HISS": 0.52, "r²SCAN": 0.42}, "in_HSE06": {"net_spin_moment_mu_B": 0, "atoms": [{"atom": "O291", "bonds_angstrom": {"O221": 1.457, "Hf255": 2.17, "Hf258": 2.313}, "bond_angles_degrees": [63.7, 98.5, 111.5], "iao_charge": -0.46}], "new_bonds_angstrom": {"O221–O291": 1.46, "Hf255–O291": 2.17, "Hf258–O291": 2.31}, "largest_move_of_a_host_atom_angstrom": {"within 5 Å": 0.38, "beyond": 0.11}, "included_correction_for_periodic_images_eV": -0.01, "near_atoms_angstrom": {"O291": [0.0, 0.0, 0.0], "O221": [-1.45, 0.05, 0.17], "Hf255": [-1.04, -1.91, 0.02], "Hf258": [1.08, -0.18, 2.04], "O157": [-0.13, -1.9, 1.89], "O131": [-1.16, 1.21, -2.15], "O279": [-0.5, 1.24, 2.38], "O244": [0.66, -2.58, -0.79], "O191": [1.77, 1.68, 1.34], "Hf285": [-0.11, 2.84, 0.96], "Hf218": [-2.73, 1.5, -0.79], "O158": [2.42, -1.71, 1.43], "O226": [0.91, -0.48, -3.17], "O204": [-2.02, 2.87, 0.38], "O280": [0.17, 3.46, -1.11], "O187": [-2.53, -2.45, -1.35], "O173": [-3.61, 0.7, 0.85]}}, "change of HSE06's formation energy in a cell of twice the area, eV": 0.0, "higher_forms_without_the_electronic_search": {"r²SCAN": [{"eV_higher": 0.26, "net_spin_moment_mu_B": 0, "new_bonds_angstrom": {"O173–Hf255": 2.36, "Hf178–O204": 2.2, "Hf185–O291": 2.26, "O193–Hf253": 2.49, "Hf218–O290": 2.45, "O221–Hf285": 2.24, "O244–O291": 1.48, "Hf255–O291": 2.15}, "broken_bonds_angstrom": {"O157–Hf276": 3.36, "Hf185–O244": 2.97, "Hf195–O262": 3.04, "Hf259–O290": 3.23}}, {"eV_higher": 0.4, "net_spin_moment_mu_B": 0, "new_bonds_angstrom": {"O150–Hf238": 2.62, "Hf218–O291": 2.34, "O221–O291": 1.51, "Hf255–O291": 2.09}}, {"eV_higher": 0.48, "net_spin_moment_mu_B": 0, "new_bonds_angstrom": {"O173–Hf255": 2.21, "O221–Hf285": 2.56, "O244–O291": 1.47, "Hf255–O291": 2.24, "Hf276–O291": 2.2}, "broken_bonds_angstrom": {"O244–Hf255": 3.11}}]}}, {"charge": "−2", "formation_energy_eV": {"HSE06": -2.24, "HISS": -2.16, "r²SCAN": -3.08}, "in_HSE06": {"net_spin_moment_mu_B": 0, "atoms": [{"atom": "O291", "bonds_angstrom": {"Hf255": 2.03, "Hf258": 2.214, "Hf218": 2.222}, "bond_angles_degrees": [98.3, 105.3, 152.2], "iao_charge": -0.8}, {"atom": "O135", "bonds_angstrom": {"Hf194": 1.965, "Hf265": 1.979}, "bond_angles_degrees": [113.3], "iao_charge": -0.75, "iao_charge_in_the_clean_stack": -0.78}, {"atom": "Hf218", "bonds_angstrom": {"O204": 1.952, "O173": 1.999, "O221": 2.144, "O131": 2.153, "O160": 2.191, "O291": 2.222}, "iao_charge": 1.54, "iao_charge_in_the_clean_stack": 1.53}], "new_bonds_angstrom": {"Hf186–O221": 2.4, "O193–Hf253": 2.32, "Hf218–O291": 2.22, "O221–Hf224": 2.17, "Hf255–O291": 2.03, "Hf258–O291": 2.21}, "broken_bonds_angstrom": {"O135–Hf218": 3.37}, "largest_move_of_a_host_atom_angstrom": {"within 5 Å": 1.92, "beyond": 0.47}, "included_correction_for_periodic_images_eV": -0.58, "near_atoms_angstrom": {"O291": [-0.68, -0.08, 0.35], "Hf258": [0.9, -0.23, 1.89], "Hf255": [-1.09, -2.0, -0.18], "O191": [1.7, 1.58, 1.16], "Hf218": [-2.46, 0.9, -0.56], "O244": [0.72, -2.5, -0.82], "O221": [-2.0, -0.86, -1.7], "O131": [-1.08, 1.44, -2.12], "O157": [0.06, -2.18, 1.75], "O279": [-0.48, 1.33, 2.47], "Hf285": [-0.13, 2.82, 0.88], "O158": [2.46, -1.63, 1.4], "O204": [-1.98, 2.61, 0.25], "O226": [0.95, -0.43, -3.13], "O173": [-3.42, 0.39, 1.12], "O280": [0.16, 3.6, -1.09], "O187": [-2.4, -3.19, -1.36], "Hf194": [-0.77, 3.33, -2.88], "O160": [-4.46, 0.86, -1.43], "O135": [-2.71, 3.55, -2.61], "Hf265": [-3.26, 5.44, -2.39]}}, "change of HSE06's formation energy in a cell of twice the area, eV": 0.1}], "to_add_to_HSE06's_formation_energies_eV": {"with O from amorphous HfO₂ that is in equilibrium with the element Hf": 5.2, "with O from amorphous SiO₂ that is in equilibrium with the element Si": 4.29}, "charges_tried_and_not_held": {"HSE06": {"−1": "a hole lay in the stack's own filled states, wholly or in part"}, "r²SCAN": {"−1": "a hole lay in the stack's own filled states, wholly or in part"}}, "agreement_of_the_functionals": {"formation_energies_of_one_sign": "2 of 2"}, "run_times": ["r²SCAN relaxation in our DFT code (290 atoms): 198 s on 16 vCPUs (AMD EPYC).", "search of the defect's forms with the learned potential PET-MAD, 2 runs (291 atoms): 515 to 717 s each on 16 vCPUs (AMD EPYC).", "r²SCAN single point with a search for lower states in our DFT code (290 atoms): 184 s on 32 vCPUs (AMD EPYC).", "r²SCAN rough single points on the proposed forms in our DFT code, 8 runs (291 atoms): 257 to 615 s each on 16 vCPUs (AMD EPYC 9755, Intel Xeon 6975P-C, Intel Xeon Platinum 8259CL).", "r²SCAN relaxation in our DFT code, 14 runs (290 to 291 atoms): 15 to 31 s each on one H100.", "relaxations with a learned potential, and not DFT, 4 runs (291 atoms): 11 to 25 s each on one shared H100.", "r²SCAN single point with a search for lower states in our DFT code, 2 runs (291 atoms): 20 to 31 s each on one H100.", "HSE06 relaxation in our DFT code (290 atoms): 464 s on 32 vCPUs (AMD EPYC).", "HSE06 single point with a search for lower states in our DFT code (290 atoms): 86 s on one H200.", "HSE06 relaxation in our DFT code, 7 runs (291 to 581 atoms): 23 to 130 s each on one H100.", "HSE06 single point with a search for lower states in our DFT code, 2 runs (291 atoms): 69 to 71 s each on one H100.", "HISS single point with a search for lower states in our DFT code, 2 runs (291 atoms): 91 to 92 s each on one H100.", "HISS single point with a search for lower states in our DFT code (290 atoms): 100 s on one H200.", "TASK single point with a search for lower states in our DFT code, 2 runs (291 atoms): 20 s each on one H100.", "TASK single point with a search for lower states in our DFT code (290 atoms): 185 s on 32 vCPUs (AMD EPYC)."]}